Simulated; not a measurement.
{"formula": "Mn5GeBr12", "space_group": "C2/m", "property": "magnetic ordering temperature, exchange couplings and magnons", "method": {"name": "r²SCAN+U+rVV10 (U = 1.7 eV on Mn) fit to collinear orders' energies, with a classical Monte Carlo", "program": "The DFT code and UppASD 6.0.2", "known_error": "On oxides and fluorides with a U it was mostly too low, and came within a quarter of the measured ordering temperature for 7 of 9 in our first test but only 1 of 11 in a second, where it gave 0.1 to 2 times the measured one, and it was far too high for a ferromagnetic iodide."}, "notes": ["These values belong to the calculated collinear order, which may well not be the real one, and another order would have others.", "The couplings are from the energies of collinear orders, with the relaxed crystal held. 37 runs were made, in cells of up to 36 atoms. The k-meshes have 12 to 24 points.", "The Curie–Weiss temperature is much rougher than an ordering temperature, and can have the wrong sign where couplings compete.", "With the same couplings, quantum spins S would have mean-field and Curie–Weiss temperatures (S + 1)/S times as large as these classical ones.", "With a U the couplings and magnons may still be too strong. Classical spins order too low, which can hide that in the temperature.", "An element's sites are numbered as they come in the structure.", "The remaining notes are on the crystal's structure and ground state.", "In our tests on five chlorides and bromides, the gap in r²SCAN with a U was up to 1.5 eV too narrow.", "r²SCAN+U+rVV10 can choose the wrong magnetic order, or give one to a crystal that really has none."], "caution": "Some of these results are doubtful; see the notes after them.", "values": {"curie_temperature_K": null}, "structure": {"cell": {"a": 6.734, "b": 11.664, "c": 12.716, "beta": 100.17}, "sites": [["Mn", "2a", 0, 0, 0], ["Mn", "4g", 0, 0.3335, 0], ["Mn", "4h", 0, 0.1667, 0.5], ["Ge", "2d", 0, 0.5, 0.5], ["Br", "4i", 0.1962, 0, 0.6238], ["Br", "4i", 0.3737, 0, 0.1207], ["Br", "8j", 0.1267, 0.1666, 0.8799], ["Br", "8j", 0.2139, 0.3274, 0.6238]], "relaxed_in": "r²SCAN+U+rVV10 (U = 1.7 eV on Mn)", "starting_structure": "a guess, made by putting other elements into a known structure and scaling its cell"}, "ground_state": {"method": "r²SCAN+U+rVV10", "program": "dft", "energy_above_hull_meV_per_atom": 3, "magnetic_order": "ferrimagnetic", "kind_of_order_is_decided_in_this_method": false}, "notes_on_the_results": {"notes": ["The fit is too poor for any of the figures below to be given as a value. Such a misfit comes from couplings of more than two spins, from orbitals that are filled differently in different orders, or from longer couplings than could be fitted.", "They are fitted to E = −Σ J e·e over pairs of unit vectors, so a positive J favours parallel spins. There are 7 couplings, out to 6.6 Å, which take in those of longer bonds. Of the couplings, 4 are too small to tell from none, and taken as none. The fit has no separate term for 2 bonds within that reach, the shortest at 6.65 Å, so their couplings are either missing or taken in by others. The fit misses the energies by 0.39 meV per spin, where those energies span 2.6 meV per spin. The spins are Mn1 5.0, Mn2 5.0 and Mn3 5.0 μB, by the orders' net moments.", "The chief couplings in meV, each with the first atom's number of such neighbours: Mn1–Mn2 +0.73 (4 at 3.89 Å), +0.54 (2 at 3.89 Å); Mn2–Mn2 +0.98 (2 at 3.89 Å).", "All of one atom's couplings add up to: Mn1 +3.98, Mn2 +3.95, Mn3 0.00 meV.", "In the model this order is stable against every small turn, so no spiral, canting or other order lies lower.", "In a classical Monte Carlo (UppASD) it orders at 6.9 K, against 15 K in mean field. In one direction its order has next to no stiffness, since its layers or chains are hardly coupled or since couplings cancel, and a lone layer or chain of such spins never quite orders. So the Monte Carlo's figure is only an estimate: the temperature at which the order spreads across the finite sample that was simulated, or across one of its layers. Whether and where the real crystal orders would depend on its anisotropy and on quantum fluctuations, which are left out. The Curie–Weiss temperature is +9.2 K for these classical spins.", "Magnons, by UppASD's linear spin-wave theory without anisotropy: their band is 2.6 meV wide, and some spins twist almost freely, at least in one direction, so no stiffness is given for the long waves.", "The remaining notes are on the crystal's structure and ground state.", "The crystal's relaxation moved far from the starting structure.", "The magnetic order is undecided, since the lowest states are too close to rank with confidence."]}, "run_times": {"this_property": ["r²SCAN+U+rVV10 single point, 37 runs (spin-polarised): from 6 s to 43 s (both of those: 36 atoms, 12 k-points) on 16 vCPUs, summing to 13 min.", "UppASD, classical Heisenberg Monte Carlo temperature scan with the model's ground state and spin waves (5 spins and 8 couplings per cell, supercells of some thousands of spins): 37 s on 16 vCPUs (AMD EPYC).", "Together these used 3.6 vCPU-hours."]}}